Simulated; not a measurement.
{"formula": "Zr2RuGa3", "space_group": "P6_3/mmc", "property": "optical response and colour of a metal", "method": {"name": "r²SCAN", "program": "dft", "known_error": "In our tests on 21 metals, its reflectance near 633 nm missed the measured one by 4 percentage points in the median, but by 19 to 28 in copper, TiN and AuAl₂, and in an earlier test by 38 in VN."}, "notes": ["The spectrum is that of independent particles, without local fields or spin–orbit coupling. The free electrons' damping isn't calculated, but taken as 0.1 eV. The transitions between bands are smeared by 0.1 eV, and their lifetimes, which would smooth peaks and dips, are left out.", "A reflectance is a flat surface's at normal incidence, and the colour is that of its mirror reflection in daylight. They and ε are means over polarisations. The film is free-standing and has that mean ε, and the sunlight is AM1.5G. The sphere is far smaller than the wavelength, and a value for a range is a mean over photon energy.", "These are the figures of the magnetic order that is given, and can change much with that order. The plasma energy and colour can be far off if the moments are false.", "The lowest plasmon is taken as the first energy at which ε₁ rises through zero with an ε₂ under 2, or under 5 if that zero is sharp. The strongest peak of energy loss can lie far higher. Over 8 eV ε₁ often grazes zero, so the plasmon can be many eV wide, and another zero could have counted. Its energy hasn't been tested against measurement."], "caution": "The crystal's structure or ground state is in some doubt; see the notes after the results.", "values": {"unscreened_plasma_energy_of_free_electrons_eV": 2.43, "least_unscreened_plasma_energy_over_polarisations_eV": 1.96, "polarisation_of_plasmon_and_onset": "along c", "lowest_plasmon_eV": 17.3, "interband_onset_eV": null, "reflectance_percent": {"450 nm": 47, "550 nm": 49, "633 nm": 53, "650 nm": 54}, "permittivity_at_633_nm": {"ε1": 3.6, "ε2": 22}, "interband_ε2": {"0.5 eV": 43, "0.75 eV": 40, "1 eV": 37, "1.25 eV": 27, "1.5 eV": 25, "2 eV": 21, "3 eV": 17, "5 eV": 12}, "colour_CIELAB": {"L*": 76, "a*": 1, "b*": 2, "C*": 3}, "sunlight_absorbed_by_an_opaque_piece_percent": 46, "daylight_through_a_10_nm_film_percent": 23, "width_of_hyperbolic_range_eV": 0.0, "absorption_of_a_small_sphere_in_water_um2_per_um3": {"400 to 700 nm": 12, "700 to 1350 nm": 4.2}, "mean_interband_ε2_from_800_to_2500_nm": 34}, "structure": {"cell": {"a": 5.243, "c": 8.412}, "sites": [["Zr", "4f", "1/3", "2/3", 0.0573], ["Ru", "2a", 0, 0, 0], ["Ga", "6h", 0.832, 0.664, 0.25]], "relaxed_in": "r²SCAN", "starting_structure": "a calculated one from the Alexandria database"}, "ground_state": {"method": "r²SCAN", "program": "dft", "energy_above_hull_meV_per_atom": 26, "magnetic_order": "ferromagnetic"}, "notes_on_the_results": {"notes": ["The free electrons' plasma energy is 2.43 eV (2.0 across c and 3.2 along c). The plasmon is given for light polarised along c, where the crystal conducts best. That polarisation's ε₁ first rises through zero at 0.41 eV, but with an ε₂ of 50 that is too damped to count as a plasmon. The lowest zero that is sharp, or has little loss, is the plasmon at 17.30 eV.", "For light polarised along c, the ε₂ of the transitions between bands is already over 1 at 0.3 eV, the lowest energy that is looked at, so no onset is given. A clear window, in which it stays under 1 just above the plasmon, is looked for only where the plasmon lies under 5 eV.", "At 633 nm, depending on the polarisation, it reflects 53% across c and 51% along c, a contrast of 2 points.", "The absorption of a small sphere of it in water has no strong, clear peak between 0.5 and 5 eV, but rises to 40 μm² per μm³ by 5 eV. The sphere's plasmon needs ε₁ near −3.5 and a small ε₂.", "From 4.39 eV to 4.79 eV, ε₁ is negative for one polarisation and positive for another, and that is the widest of several such stretches. But to count as hyperbolic it has to be larger in size than ε₂ in both, and no such range is 0.05 eV wide. Within that stretch it comes nearest at 4.48 eV, where ε is 1.3 + 13i across c and −0.80 + 13i along c.", "The remaining notes are on the crystal's structure and ground state.", "DFT often gives a metal weak moments that the real one lacks, so this one's may not be real."]}, "run_times": {"this_property": ["r²SCAN single point with independent-particle optics (12 atoms, 600 k-points, 172 bands, k·p interpolation between the k-points, spin-polarised): 71 s on 16 vCPUs (AMD EPYC)."]}}